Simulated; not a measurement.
{"formula": "MgZr4Zn3", "space_group": "P4/mmm", "property": "Bader charges", "method": {"name": "r²SCAN, with Bader's analysis of the density", "program": "our DFT code", "known_error": "In our tests on over 100 crystals, our DFT code's and VASP's mean charges of an element differed by 0.01 e in the median, and by about 0.3 e at most, in perchlorates, where our DFT code's match a calculation with all the electrons."}, "notes": ["Sites are numbered by element in the order of the structure's list, and are given only where an element's atoms differ by 0.05 e or more.", "A Bader charge is not an oxidation state: in a salt it's usually smaller, and in an alloy it also counts how the atoms share the space.", "Our own script averages the atoms' charges, and gives any maximum of the density on a bond between two like atoms of a non-metal or metalloid to those atoms.", "Electrons between the atoms, as in an electride, count as an atom's unless the density has a maximum there."], "structure": {"cell": {"a": 4.753, "c": 6.762}, "sites": [["Mg", "1a", 0, 0, 0], ["Zr", "4i", 0, 0.5, 0.257], ["Zn", "1b", 0, 0, 0.5], ["Zn", "1c", 0.5, 0.5, 0], ["Zn", "1d", 0.5, 0.5, 0.5]], "relaxed_in": "r²SCAN", "starting_structure": "a calculated one from the Alexandria database"}, "values": {"mean_charges_e": {"Mg": 1.34, "Zr": 0.74, "Zn": -1.44}, "charges_of_unlike_sites_e": {"Zn1": -1.44, "Zn2": -1.79, "Zn3": -1.08}, "mean_basin_volumes_Å3": {"Mg": 6.7, "Zr": 19.6, "Zn": 22.6}}, "ground_state": {"method": "r²SCAN", "program": "our DFT code", "energy_above_hull_meV_per_atom": 49, "magnetic_order": "none"}, "run_times": {"this_property": ["Our DFT code, r²SCAN single point with Bader charges (8 atoms, 576 k-points): 23 s on 4 vCPUs (Intel Xeon)."]}}